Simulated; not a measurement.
{"reaction": "Pb(NEt2)2 → Pb(NHEt)(NEt2) + C2H4", "what": "Loss of an alkene from NEt2 in bis(diethylamido)lead, in the gas", "ligands": {"NEt2": "diethylamido", "NHEt": "ethylamido"}, "about": "Each species is calculated as one uncharged molecule in vacuum, in its lowest form found, whatever its form in a real solid, liquid or vapour. Molecules are chosen to fill series, and some have never been made.", "series": ["Loss of an alkene from NEt2 in M(NEt2)2, in the gas", "Loss of an alkene from X in PbX2, in the gas"], "method": {"program": "The DFT code, in Gaussian basis sets, with all electrons and scalar relativity (X2C).", "structures": "Shapes, conformers and spins were searched with the learned potential OrbMol-v2. The lowest few of each spin were then relaxed in PBE0-D3(BJ), which also gave the harmonic vibrations. That used x2c-TZVPPall on C and H, and the energies' basis on other atoms.", "energies": "Single points on those structures, each with a search for lower electronic states, in x2c-TZVPPall (quadruple zeta from K on) with added diffuse functions, and with no counterpoise correction. Open shells are unrestricted, and so is a singlet where that lowers it. Each species has the spin that is lowest in ωB97M-V, which is the main method. ωB97M(2) is a double hybrid.", "CCSD(T)": "On restricted Hartree–Fock orbitals, in x2c-TZVPPall, plus MP2's change on going to x2c-QZVPPall with added diffuse functions. Hf to Hg instead have cc-pwCVTZ-PP and cc-pwCVQZ-PP, with core potentials. The valence is correlated, with any shells just under it, and the rest is frozen. It isn't extrapolated to a complete basis.", "thermal_terms": "An ideal gas at 1 bar, of rigid rotors with PBE0-D3(BJ)'s unscaled harmonic vibrations. The entropy of modes under about 100 cm⁻¹ is damped by Grimme's formula. Only one conformer counts, so entropies and free energies of floppy molecules are rough. All the methods share these terms, and the spin–orbit shift.", "charges_and_bond_orders": "Intrinsic charges and spin populations come from the DFT code's own form of intrinsic atomic orbitals, and bond orders are Wiberg–Mayer indices in similar orbitals.", "spin_orbit_coupling": "Its shift is that of self-consistent two-component PBE0, in a triple-zeta basis with spin–orbit core potentials on heavy atoms. A light degenerate radical has its first-order lowering instead, and a free F, Cl or Br atom has its hydride's shift plus that lowering (an atom's from the DFT code's built-in PBE atom)."}, "check_against_measurements": "This kind of step is unchecked, as the check had no such case. On 16 measured enthalpies of reductive elimination (of H2, CH4, SiH4 or a halogen, mostly from groups 13 and 14), ωB97M-V is off by a mean of 11 kJ/mol (3.7%), and passes the marks that were set beforehand.", "check_of_the_search": "Of 139 random reactions that were searched again, with 2.5 times the effort and other random starts, 0 of 263 species and 2 of 32 saddles came out over 4 kJ/mol lower. The largest fall in a barrier was 41 kJ/mol (13%). The reaction enthalpies moved by a mean of 0.1 kJ/mol (0.04%). That leaves out 1 whose repeat hadn't ended.", "products_less_reactants": {"enthalpy_at_298_K_kJ_per_mol": {"ωB97M-V": 62.2, "PBE0-D3(BJ)": 76.5, "r²SCAN-D4": 68.2, "ωB97M(2)": 66.1, "CCSD(T)": 61.8}, "agreement": "The 5 values agree on its sign. They span 15 kJ/mol, or 24% of ωB97M-V's.", "its_parts_kJ_per_mol": {"ωB97M-V electronic energy": 72.5, "spin–orbit shift": 0.6, "PBE0-D3(BJ) zero-point energy": -14.2, "heating to 298 K": 3.2}, "PBE0-D3(BJ)_entropy_at_298_K_J_per_mol_K": 168, "ωB97M-V_Gibbs_energy_at_1_bar_kJ_per_mol": {"298 K": 12, "500 K": -23, "700 K": -58}, "D3(BJ)_dispersion's_part_of_PBE0's_value_kJ_per_mol": 15.2}, "barrier": {"path": "One step, in the reactant's spin, in which a hydrogen moves from the alkyl group's second carbon to the ligand's donor atom, whose bond to that group breaks. No other mechanism was searched, and one may be faster.", "search": "It's the lowest found in 56 tries with the learned potential OrbMol-v2, refined in PBE0-D3(BJ). Only the potential's own saddle, which lies close by, was followed downhill to both sides.", "check_against_measurements": "This kind of step is unchecked, as the check had no such case. A check on 9 measured activation energies (of β-hydride elimination from alkyls of B, Al and Ga, and of the decay of SiH4, Si2H6 and GeH4) missed its marks, as only 5 gave a saddle in PBE0. With ωB97M-V added for such saddles, 9 of the same cases give one, and ωB97M-V is off by a mean of 10 kJ/mol (6.3%), and most on Si2H6, whose saddle lies under its products. Its changes between like molecules are 83% off, and too few are clear for a verdict.", "from_the_separate_reactants_to_the_saddle_without_tunnelling": {"enthalpy_at_298_K_kJ_per_mol": {"ωB97M-V": 238.7, "PBE0-D3(BJ)": 228.4, "r²SCAN-D4": 222.2, "ωB97M(2)": 239.3, "CCSD(T)": 233.9}, "agreement": "The 5 values agree on its sign. They span 17 kJ/mol, or 7% of ωB97M-V's.", "its_parts_kJ_per_mol": {"ωB97M-V electronic energy": 258.4, "spin–orbit shift": -3.6, "PBE0-D3(BJ) zero-point energy": -15.3, "heating to 298 K": -0.8}, "PBE0-D3(BJ)_entropy_at_298_K_J_per_mol_K": -6, "ωB97M-V_Gibbs_energy_at_1_bar_kJ_per_mol": {"298 K": 241, "500 K": 241, "700 K": 241}, "D3(BJ)_dispersion's_part_of_PBE0's_value_kJ_per_mol": -4.4}, "saddle_in_PBE0-D3(BJ)": {"imaginary_wavenumber_cm⁻¹": 1242, "breaking": [{"bond": "C–H", "length_Å": 1.648, "order": 0.33}, {"bond": "N–C", "length_Å": 1.516, "order": 0.92}], "forming": [{"bond": "N–H", "length_Å": 1.179, "order": 0.55}], "moving_hydrogen's_intrinsic_charge_e": 0.25, "centre's_intrinsic_charge_e": 0.64, "atoms_Å": "Pb 0.000 0.000 0.000; C 2.378 2.519 0.533; C 2.137 2.136 -0.911; N 1.918 0.692 -1.047; C 1.966 0.261 -2.499; C 3.421 -0.112 -2.614; H 2.584 3.587 0.625; H 1.510 2.303 1.165; H 3.231 1.971 0.938; H 1.289 2.692 -1.323; H 3.016 2.395 -1.515; H 1.283 -0.588 -2.632; H 1.606 1.076 -3.135; H 3.002 0.228 -1.057; H 4.022 0.569 -3.216; H 3.606 -1.142 -2.917; C 3.094 -2.166 1.153; C 2.137 -2.360 -0.014; N 0.775 -1.954 0.284; C 0.018 -3.004 0.926; C -1.396 -2.620 1.301; H 2.757 -2.696 2.046; H 3.179 -1.105 1.395; H 4.090 -2.532 0.896; H 2.521 -1.804 -0.870; H 2.130 -3.418 -0.310; H -0.018 -3.878 0.258; H 0.539 -3.346 1.831; H -1.414 -1.804 2.029; H -1.911 -3.471 1.749; H -1.973 -2.310 0.425"}}, "rates": {"method": "Transition-state theory for this one path, with no tunnelling or recrossing. It's capped where the step or its reverse would outrun the collisions of hard spheres 5 Å across. It's the forward rate alone, in the high-pressure limit, so a small molecule at a reactor's pressure can be far slower, and a surface far faster. The rates aren't checked against measurements, and an error of 10 kJ/mol changes one 8-fold at 300 °C. The methods share their entropies, whose error can be tenfold too, and isn't in the spread.", "200 °C": {"log10_of_the_rate_per_s": {"ωB97M-V": -13.6, "PBE0-D3(BJ)": -12.5, "r²SCAN-D4": -11.8, "ωB97M(2)": -13.7, "CCSD(T)": -13.1}, "spread_across_methods_in_powers_of_ten": 1.9, "in_ωB97M-V": {"set_by": "the saddle", "ΔH_kJ_per_mol": 239, "log10_of_the_prefactor_of_exp(−ΔH/RT)_per_s": 12.7}}, "300 °C": {"log10_of_the_rate_per_s": {"ωB97M-V": -8.9, "PBE0-D3(BJ)": -8.0, "r²SCAN-D4": -7.4, "ωB97M(2)": -9.0, "CCSD(T)": -8.5}, "spread_across_methods_in_powers_of_ten": 1.6, "in_ωB97M-V": {"set_by": "the saddle", "ΔH_kJ_per_mol": 239, "log10_of_the_prefactor_of_exp(−ΔH/RT)_per_s": 12.8}}, "400 °C": {"log10_of_the_rate_per_s": {"ωB97M-V": -5.6, "PBE0-D3(BJ)": -4.8, "r²SCAN-D4": -4.3, "ωB97M(2)": -5.6, "CCSD(T)": -5.2}, "spread_across_methods_in_powers_of_ten": 1.3, "in_ωB97M-V": {"set_by": "the saddle", "ΔH_kJ_per_mol": 239, "log10_of_the_prefactor_of_exp(−ΔH/RT)_per_s": 12.9}}}, "species": [{"species": "Pb(NEt2)2", "name": "bis(diethylamido)lead", "formula": "C8H20N2Pb", "spin": "singlet", "spins_tried": ["singlet", "triplet"], "starts_relaxed": {"by the learned potential": 54, "by DFT, until clearly higher": 6}, "in_PBE0-D3(BJ)": {"bonds_to_the_centre": [{"ligand": "NEt2", "count": 1, "distances_Å": {"Pb–N": 2.144}, "bond_order": 0.97, "relaxed_force_constant_N_per_m": 224, "ligand's_intrinsic_charge_e": -0.33}, {"ligand": "NEt2", "count": 1, "distances_Å": {"Pb–N": 2.158}, "bond_order": 0.94, "relaxed_force_constant_N_per_m": 214, "ligand's_intrinsic_charge_e": -0.32}], "angles_degrees": {"N–Pb–N": [96]}, "centre's_charge_e": {"intrinsic": 0.65, "Bader": 1.01}, "dipole_moment_D": 0.85, "highest_filled_level_eV": -5.4, "orbital_gap_eV": 3.85, "zero_point_energy_kJ_per_mol": 724.2, "entropy_at_298_K_J_per_mol_K": 542, "strongest_harmonic_infrared_bands_[cm⁻¹,km/mol]": [[1040, 81], [1232, 106], [2936, 194], [3043, 105], [3119, 159]], "atoms_Å": "Pb 0.000 0.000 0.000; C -2.583 0.434 -3.173; C -2.575 0.017 -1.708; N -1.463 -0.824 -1.334; C -1.452 -2.153 -1.894; C -2.668 -2.996 -1.531; H -1.659 0.959 -3.426; H -3.426 1.095 -3.384; H -2.667 -0.431 -3.834; H -3.534 -0.466 -1.473; H -2.545 0.923 -1.089; H -0.559 -2.661 -1.524; H -1.355 -2.132 -2.992; H -2.546 -4.012 -1.911; H -3.591 -2.597 -1.955; H -2.788 -3.046 -0.446; C 2.455 -1.385 1.658; C 2.693 -1.697 0.196; N 1.630 -1.248 -0.665; C 1.805 -1.627 -2.045; C 2.989 -0.961 -2.740; H 3.266 -1.780 2.273; H 1.522 -1.834 2.012; H 2.408 -0.307 1.836; H 3.660 -1.259 -0.092; H 2.819 -2.788 0.081; H 0.899 -1.367 -2.596; H 1.918 -2.721 -2.131; H 2.897 0.126 -2.690; H 3.026 -1.255 -3.792; H 3.942 -1.240 -2.287"}}, {"species": "Pb(NHEt)(NEt2)", "name": "(diethylamido)(ethylamido)lead", "formula": "C6H16N2Pb", "spin": "singlet", "spins_tried": ["singlet", "triplet"], "starts_relaxed": {"by the learned potential": 46, "by DFT, until clearly higher": 6}, "in_PBE0-D3(BJ)": {"bonds_to_the_centre": [{"ligand": "NHEt", "count": 1, "distances_Å": {"Pb–N": 2.128}, "bond_order": 1.0, "relaxed_force_constant_N_per_m": 236, "ligand's_intrinsic_charge_e": -0.34}, {"ligand": "NEt2", "count": 1, "distances_Å": {"Pb–N": 2.148}, "bond_order": 0.98, "relaxed_force_constant_N_per_m": 222, "ligand's_intrinsic_charge_e": -0.31}], "angles_degrees": {"N–Pb–N": [94]}, "centre's_charge_e": {"intrinsic": 0.65, "Bader": 1.01}, "dipole_moment_D": 0.67, "highest_filled_level_eV": -5.57, "orbital_gap_eV": 4.22, "zero_point_energy_kJ_per_mol": 575.9, "entropy_at_298_K_J_per_mol_K": 491, "strongest_harmonic_infrared_bands_[cm⁻¹,km/mol]": [[538, 83], [1152, 120], [2947, 114], [2976, 186], [3116, 71]], "atoms_Å": "Pb 0.000 0.000 0.000; C -2.225 3.211 -1.488; C -2.430 1.906 -0.733; N -1.565 0.840 -1.172; H -1.197 3.562 -1.375; H -2.902 3.991 -1.127; H -2.413 3.072 -2.556; H -2.253 2.082 0.334; H -3.487 1.614 -0.811; H -1.727 0.577 -2.133; C 2.375 -2.261 -0.049; C 1.812 -2.176 -1.451; N 0.813 -1.152 -1.620; C 0.305 -1.081 -2.968; C -0.797 -2.088 -3.278; H 1.603 -2.522 0.681; H 3.148 -3.029 0.003; H 2.826 -1.313 0.258; H 2.643 -1.995 -2.152; H 1.412 -3.166 -1.721; H -0.067 -0.070 -3.163; H 1.136 -1.230 -3.675; H -1.128 -2.003 -4.316; H -0.451 -3.112 -3.121; H -1.658 -1.923 -2.626"}}, {"species": "C2H4", "name": "ethylene", "formula": "C2H4", "smiles": "C=C", "spin": "singlet"}], "run_times": ["search over shapes, conformers and spins, with the learned potential OrbMol-v2, 3 runs (6 to 31 atoms): 14 to 289 s each on 4 vCPUs (AMD EPYC).", "PBE0-D3(BJ) relaxations and vibrations, in the DFT code, 2 runs (25 to 31 atoms): 753 to 1,110 s each on 16 vCPUs (AMD EPYC).", "single points in four functionals, with PBE0's charges and bond orders, in the DFT code, 3 runs (25 to 31 atoms): 157 to 387 s each on 16 vCPUs (AMD EPYC).", "PBE0-D3(BJ) relaxations and vibrations, in the DFT code (6 atoms): 10 s on 4 vCPUs (AMD EPYC).", "single points in four functionals, with PBE0's charges and bond orders, in the DFT code (6 atoms): 17 s on 4 vCPUs (AMD EPYC).", "PBE0 single points without and with spin–orbit coupling, in the DFT code, 2 runs (31 atoms): 23 to 49 s each on 16 vCPUs (AMD EPYC).", "CCSD(T) in a triple-zeta basis, and MP2 in a quadruple-zeta one, in the DFT code, 3 runs (25 to 31 atoms): 30 to 58 s each on one H200.", "PBE0 single points without and with spin–orbit coupling, in the DFT code (25 atoms): 27 s on 8 vCPUs (AMD EPYC).", "PBE0 single points without and with spin–orbit coupling, in the DFT code (6 atoms): 3 s on 4 vCPUs (AMD EPYC).", "CCSD(T) in a triple-zeta basis, and MP2 in a quadruple-zeta one, in the DFT code (6 atoms): 5 s on 4 vCPUs (AMD EPYC).", "search for the saddle point, with the learned potential OrbMol-v2 (31 atoms): 1,566 s on 4 vCPUs (AMD EPYC).", "PBE0-D3(BJ) saddle search and vibrations, in the DFT code (31 atoms): 329 s on 16 vCPUs (AMD EPYC)."]}